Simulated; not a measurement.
{"formula": "Sr2WO5", "space_group": "C2/c", "property": "band gap's change with temperature", "method": {"name": "the non-adiabatic theory of Allen, Heine and Cardona, with r²SCAN's electrons and harmonic phonons from displaced atoms in a supercell", "program": "VASP 6.6.1, with our DFT code for the Born charges and the electronic permittivity; phonopy 4.13.0 to test the phonons; and our own scripts for the force constants", "known_error": "In our tests on tetrahedral group IV, III–V and II–VI semiconductors, 12 slopes near 300 K were typically 12% off measurement, mostly too gentle, and 15 zero-point shifts 40% off (most against the values in Miglio et al., arXiv:2011.12765), mostly too large in size, but other crystals may err far more: in LiH the method missed nearly all of the gap's measured fall from 0 to 300 K."}, "notes": ["The values leave out spin–orbit coupling.", "The remaining notes are on the crystal's structure and ground state.", "The gap in r²SCAN is typically 20 to 30% too narrow, by our tests."], "caution": "The crystal's structure or ground state is in some doubt; see the notes after the results.", "structure": {"cell": {"a": 11.365, "b": 5.675, "c": 7.717, "beta": 109.68}, "sites": [["Sr", "8f", 0.172, 0.474, 0.3356], ["W", "4a", 0, 0, 0], ["O", "4e", 0, 0.0697, 0.25], ["O", "8f", 0.1267, 0.2361, 0.5881], ["O", "8f", 0.129, 0.2256, 0.0394]], "relaxed_in": "r²SCAN", "starting_structure": "a calculated one from the Alexandria database"}, "values": {"slope_at_300_K_meV_per_K": null, "zero_point_shift_meV": null, "shift_at_300_K_meV": null}, "ground_state": {"method": "r²SCAN", "program": "our DFT code", "energy_above_hull_meV_per_atom": 64, "band_gap_eV": 2.86, "band_gap_with_spin_orbit_eV": 2.81, "magnetic_order": "none"}, "notes_on_the_results": {"notes": ["No shift is given. In r²SCAN it has an imaginary phonon, of 16i meV, away from Γ, so there are no harmonic vibrations to average over. That phonon's wave vector is (1, 0, 0), in the reciprocal axes of the cell that is given. Anharmonicity, which is left out, may still hold a warm crystal in this structure.", "The remaining notes are on the crystal's structure and ground state.", "The crystal lies 64 meV per atom above another structure of this formula, one from our own calculations in space group C2/m.", "Another structure of this formula, one from the Materials Project in space group Pnma, lies 51 meV per atom below the crystal."]}, "run_times": {"this_property": ["Our DFT code, r²SCAN single point (16 atoms, 45 k-points): 10 s on 4 vCPUs (AMD EPYC).", "Our DFT code, r²SCAN DFPT permittivity and Born charges with their ground state (16 atoms, 45 k-points, further k-points of its own for the field's response): 16 s on 16 vCPUs (AMD EPYC).", "The learned potential PET-OMAD, relaxation, and quasi-harmonic phonons in supercells (16-atom unit cell): 1.8 min on 16 vCPUs (AMD EPYC).", "The learned potential PET-MAD, relaxation, and quasi-harmonic phonons in supercells (16-atom unit cell): 2.1 min on 16 vCPUs (AMD EPYC)."]}}